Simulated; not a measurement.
{"formula": "Sc6IrAu5", "space_group": "Cmmm", "property": "orbital make-up of the electronic states", "method": {"name": "r²SCAN, with Löwdin's projections of the states", "program": "our DFT code", "known_error": "In our tests on 61 crystals, our DFT code and VASP agreed within 0.05 eV on a centre and 1 point on a share nine times in ten, but another choice of orbitals often changes a share by 10 to 60% of itself, and typically moves a centre by 0.1 eV, or by 0.3 for an early metal's d and 0.7 for a metal's p."}, "notes": ["Our DFT code projects the states on free atoms' orbitals, made orthogonal by Löwdin's method, and our own script averages over energy, so counts and shares are approximate.", "A shell's centre is the mean energy of the middle 80% of its filled states, over all its element's atoms, and its marks are the means around their 10% and 90% points. Its count includes its share of the bonds, so a formally empty shell has one too.", "Energies are from the Fermi level, and states are counted down to −12 eV, or −17 for Sc 3d. A shell may have gaps between its marks, so its centre is a mean and needn't be a level. Weight in a distant band can pull a mark far out, and the centre too.", "Densities of states are of both spins, and are converged to about 5%, except beside narrow peaks and in dips. Those at the Fermi level are averaged over about 0.1 eV, so beside a steep edge they take in its tail.", "The rest of the states lies in shells that aren't named, such as most elements' outer s, or in no orbital, as between the atoms. Most metals' empty p shells aren't projected on, so their neighbours' counts and shares take in part of that weight.", "The d shell of Sc is wide enough to take in part of the neighbours' states, so its weight in the filled states and at the Fermi level can be too high.", "These states are calculated without spin–orbit coupling, which would split Au 5d and Ir 5d."], "structure": {"cell": {"a": 4.758, "b": 14.256, "c": 6.692}, "sites": [["Sc", "4k", 0, 0, 0.2413], ["Sc", "8n", 0, 0.3378, 0.2445], ["Ir", "2b", 0.5, 0, 0], ["Au", "2c", 0.5, 0, 0.5], ["Au", "4i", 0, 0.1662, 0], ["Au", "4j", 0, 0.1678, 0.5]], "relaxed_in": "r²SCAN", "starting_structure": "a calculated one from the Alexandria database"}, "values": {"filled_shells": {"Sc 3d": {"electrons_per_atom": 1.9, "centre_eV": -2.56, "lower_mark_eV": -5.8, "upper_mark_eV": -0.3}, "Ir 5d": {"electrons_per_atom": 8.1, "centre_eV": -2.77, "lower_mark_eV": -4.1, "upper_mark_eV": -1.7}, "Au 5d": {"electrons_per_atom": 9.6, "centre_eV": -5.25, "lower_mark_eV": -6.0, "upper_mark_eV": -4.0}}, "states_at_the_fermi_level_per_eV_per_atom": 0.58, "mean_states_per_eV_per_atom_in_ranges_from_the_fermi_level": {"−1.5 to 0 eV": 0.52, "−0.3 to 0 eV": 0.6, "0 to 0.3 eV": 0.61, "0 to 1.5 eV": 1.06}, "shares_at_the_fermi_level_percent": {"Sc 3d": 58, "Au 5d": 7, "Ir 5d": 4, "the rest": 30}, "states_at_the_fermi_level_per_eV_per_atom_of_its_element": {"Sc 3d": 0.68, "Ir 5d": 0.28, "Au 5d": 0.1}}, "ground_state": {"method": "r²SCAN", "program": "our DFT code", "energy_above_hull_meV_per_atom": 19, "magnetic_order": "none"}, "notes_on_the_results": {"notes": ["Within 1.5 eV of the Fermi level the density of states, per eV and atom and averaged over about 0.1 eV, is highest (1.67) at +1.35 eV. Within 1.5 eV of the Fermi level it is lowest (0.26) at the lower end of that range."]}, "run_times": {"this_property": ["Our DFT code, r²SCAN single point with density of states (12 atoms, 384 k-points, 2,250-point k-mesh for the density of states): 52 s on 16 vCPUs (AMD EPYC)."]}}